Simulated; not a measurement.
{"material": "amorphous Ti₀.₈In₀.₂O₁.₃₈N₀.₃₅ on Si", "family": "amorphous insulators on silicon, germanium and other cubic channels", "design": {"channel": "Si", "host": "Ti", "guest": "In", "share": 0.2, "nitrogen": 0.2}, "what": "one periodic stack of amorphous Ti₀.₈In₀.₂O₁.₃₈N₀.₃₅ and Si(001), with two interfaces", "formula": "In9Ti36N19O73Si88", "method": "A stack is periodic, with two abrupt interfaces on Si(001), and has no native oxide, interlayer, hydrogen or fixed charge. The insulator has just enough extra anions to take the electrons of the faces' cut bonds. The insulator was melted and quenched between the faces by the learned potential PET-MAD, with every mass set to 25 u, under restraints that keep the channel whole, its back bonds free of anions, the anions apart and the film unpolarised. Then r²SCAN relaxed it for up to about eight steps at one k-point, with the channel's inner planes held, and lined up the two sides by the potentials at their atoms. The insulator's edges are medians over 6 cells of the glass alone, which PET-MAD quenched and r²SCAN relaxed. They are from PBE0 with 1/ε∞ of exact exchange, in one snapshot of PET-MAD's zero-point and 300 K vibrations. The channel's edges are HSE06's at r²SCAN's lattice, with the valence edge raised as spin–orbit coupling raises r²SCAN's. The code is our DFT code, but for the channel's lattice and spin–orbit shift and the glass's ε∞, which are VASP's.", "check_against_measurements": {"summary": "This method failed its check, against internal photoemission from one group on 12 channels and photoemission from seven groups on silicon. Between channels, a change in the insulator's conduction edge over the channel's valence edge was 0.68 eV off (root mean square), where 0.5 was allowed and predicting no change gives 0.70. A change of insulator was 0.69 eV off for electrons, against 0.64, and 0.87 for holes, against 0.92. Without silica, both were about twice as far off as predicting no change. Against internal photoemission, the conduction edges of insulators other than silica lay 0.5 eV too low on silicon, on average, and 0.5 eV too high on germanium. Barriers for holes were 0.7 eV too high on average, and Al₂O₃'s and HfO₂'s on silicon 0.9 to 2.3 eV too high. Nine of the alloy channels weren't compared, SiGe among them. The channel's gap, which the barrier for electrons subtracts, is unchecked, as are the density, the permittivity and the bonds.", "properties": {}}, "caveats": ["The potential feels no long-range field, and it sets where the ions near the interface end up, and so the interface's dipole. Melting eight pairs again in r²SCAN moved their mean barriers by up to 0.7 eV, and the standard errors leave that out.", "A stack has a gap if r²SCAN gives it over 0.3 eV at its one k-point. The others are averaged in, and the mean is unsound if they are the majority.", "By our own rule, a cell is partly crystallised if its cations' strongest Bragg peak is over half a perfect crystal's. Glassy ones have 0.15 to 0.4 of it, and some lie between.", "The hybrid's gaps of these glasses can miss those of real films by about 2 eV either way. Silica's is 9.9 eV against a measured 8.9 (Afanas'ev and Stesmans, 2000)."], "against_photoemission": "This very pair wasn't compared. In the check's TiO₂ on Si, the barrier for holes is 1.13 eV above one group's measured value. Nitrogen moves the valence edge, and this design may miss by another amount.", "this_stack": {"electron_barrier_ev": null, "hole_barrier_ev": null, "r2scan_gap_at_one_k_point_ev": 0.192}, "mean_of_all_stacks": {"electron_barrier_ev": null, "hole_barrier_ev": null, "percent_with_a_gap": 40.0}, "partly_crystallised": false, "strongest_bragg_peak_of_the_cations": 0.208, "mean_atom_of_the_channel_faces": {"bonds_to_insulator_anions": 2.0, "bonds_to_insulator_cations": 0.0, "bonds_along_the_face": 0.0, "share_with_under_four_bonds": 0.0}, "largest_force_left_ev_angstrom": 0.116, "quench_ps": 13.8, "structure_from_learned_potential": {"lattice_angstrom": [[10.88, 0.0, 0.0], [0.0, 10.88, 0.0], [0.0, 0.0, 31.28]], "sites_fractional": [["Si", 0.0265, 0.0215, 0.4355], ["Si", 0.2279, 0.2312, 0.4305], ["Si", 0.0233, 0.5135, 0.4383], ["Si", 0.2384, 0.7181, 0.4393], ["Si", 0.5301, 0.0162, 0.4361], ["Si", 0.7214, 0.2367, 0.4375], ["Si", 0.519, 0.5203, 0.4388], ["Si", 0.7263, 0.7305, 0.4302], ["Si", 0.1211, 0.3757, 0.3896], ["Si", 0.3774, 0.117, 0.3931], ["Si", 0.1313, 0.8692, 0.3949], ["Si", 0.3758, 0.6201, 0.3917], ["Si", 0.6213, 0.3767, 0.3925], ["Si", 0.8732, 0.1286, 0.3946], ["Si", 0.6231, 0.8752, 0.3881], ["Si", 0.8771, 0.6184, 0.3931], ["Si", 0.9954, 0.249, 0.348], ["Si", 0.2502, 0.9959, 0.349], ["Si", 0.0, 0.7501, 0.3499], ["Si", 0.2508, 0.4986, 0.3476], ["Si", 0.497, 0.2492, 0.3493], ["Si", 0.7534, 0.0022, 0.3484], ["Si", 0.4959, 0.7485, 0.3474], ["Si", 0.7499, 0.4982, 0.3486], ["Si", 0.125, 0.125, 0.3043], ["Si", 0.375, 0.375, 0.3043], ["Si", 0.125, 0.625, 0.3043], ["Si", 0.375, 0.875, 0.3043], ["Si", 0.625, 0.125, 0.3043], ["Si", 0.875, 0.375, 0.3043], ["Si", 0.625, 0.625, 0.3043], ["Si", 0.875, 0.875, 0.3043], ["Si", 0.0, 0.0, 0.2609], ["Si", 0.25, 0.25, 0.2609], ["Si", 0.0, 0.5, 0.2609], ["Si", 0.25, 0.75, 0.2609], ["Si", 0.5, 0.0, 0.2609], ["Si", 0.75, 0.25, 0.2609], ["Si", 0.5, 0.5, 0.2609], ["Si", 0.75, 0.75, 0.2609], ["Si", 0.125, 0.375, 0.2174], ["Si", 0.375, 0.125, 0.2174], ["Si", 0.125, 0.875, 0.2174], ["Si", 0.375, 0.625, 0.2174], ["Si", 0.625, 0.375, 0.2174], ["Si", 0.875, 0.125, 0.2174], ["Si", 0.625, 0.875, 0.2174], ["Si", 0.875, 0.625, 0.2174], ["Si", 0.0, 0.25, 0.1739], ["Si", 0.25, 0.0, 0.1739], ["Si", 0.0, 0.75, 0.1739], ["Si", 0.25, 0.5, 0.1739], ["Si", 0.5, 0.25, 0.1739], ["Si", 0.75, 0.0, 0.1739], ["Si", 0.5, 0.75, 0.1739], ["Si", 0.75, 0.5, 0.1739], ["Si", 0.125, 0.125, 0.1304], ["Si", 0.375, 0.375, 0.1304], ["Si", 0.125, 0.625, 0.1304], ["Si", 0.375, 0.875, 0.1304], ["Si", 0.625, 0.125, 0.1304], ["Si", 0.875, 0.375, 0.1304], ["Si", 0.625, 0.625, 0.1304], ["Si", 0.875, 0.875, 0.1304], ["Si", 0.9946, 0.0049, 0.0856], ["Si", 0.2471, 0.2525, 0.0856], ["Si", 0.9983, 0.4995, 0.0853], ["Si", 0.249, 0.7515, 0.0892], ["Si", 0.5031, 0.9975, 0.088], ["Si", 0.7471, 0.2511, 0.0843], ["Si", 0.5003, 0.4981, 0.0853], ["Si", 0.7492, 0.7503, 0.085], ["Si", 0.1192, 0.3714, 0.0396], ["Si", 0.3778, 0.1228, 0.0465], ["Si", 0.1248, 0.8761, 0.0466], ["Si", 0.3706, 0.6276, 0.0457], ["Si", 0.6198, 0.3743, 0.0381], ["Si", 0.8705, 0.1254, 0.0386], ["Si", 0.621, 0.874, 0.0416], ["Si", 0.8695, 0.6222, 0.0405], ["Si", 0.9754, 0.2665, 0.992], ["Si", 0.2717, 0.9786, 0.0046], ["Si", 0.0211, 0.7358, 0.0032], ["Si", 0.225, 0.5291, 0.0018], ["Si", 0.5058, 0.2241, 0.9969], ["Si", 0.7184, 0.0202, 0.9959], ["Si", 0.4718, 0.7664, 0.9998], ["Si", 0.766, 0.4789, 0.9933], ["N", 0.8766, 0.7912, 0.5576], ["Ti", 0.6114, 0.396, 0.6291], ["O", 0.1551, 0.3387, 0.7846], ["O", 0.3078, 0.752, 0.4828], ["O", 0.2244, 0.7468, 0.8158], ["N", 0.6236, 0.385, 0.7668], ["N", 0.2507, 0.2584, 0.8868], ["In", 0.4506, 0.3121, 0.7466], ["O", 0.9977, 0.0119, 0.5822], ["Ti", 0.9203, 0.8895, 0.6091], ["O", 0.788, 0.2069, 0.729], ["O", 0.2205, 0.0014, 0.806], ["O", 0.1535, 0.7651, 0.7055], ["O", 0.5, 0.933, 0.4789], ["N", 0.9705, 0.3855, 0.8702], ["Ti", 0.0329, 0.0176, 0.7951], ["O", 0.9887, 0.8143, 0.9603], ["O", 0.7678, 0.3183, 0.4784], ["N", 0.4106, 0.4365, 0.8036], ["O", 0.0698, 0.0888, 0.7452], ["Ti", 0.8531, 0.3984, 0.5194], ["N", 0.0327, 0.857, 0.7676], ["O", 0.4265, 0.0399, 0.8897], ["In", 0.6009, 0.7979, 0.8265], ["O", 0.1276, 0.1288, 0.4456], ["O", 0.3438, 0.6792, 0.5787], ["Ti", 0.8661, 0.2918, 0.8357], ["O", 0.5148, 0.7058, 0.9569], ["O", 0.9791, 0.1595, 0.8412], ["O", 0.7887, 0.8016, 0.47], ["O", 0.3528, 0.1501, 0.7281], ["O", 0.404, 0.6127, 0.6876], ["O", 0.0119, 0.3388, 0.7103], ["O", 0.7017, 0.7526, 0.8877], ["O", 0.5038, 0.6924, 0.7672], ["Ti", 0.3471, 0.5999, 0.8197], ["O", 0.8571, 0.0014, 0.7872], ["Ti", 0.8601, 0.8954, 0.5114], ["In", 0.5892, 0.6046, 0.9091], ["N", 0.6148, 0.7557, 0.6879], ["Ti", 0.0651, 0.5308, 0.8567], ["O", 0.1271, 0.6186, 0.4485], ["O", 0.9777, 0.4543, 0.4831], ["O", 0.495, 0.9989, 0.57], ["Ti", 0.5871, 0.924, 0.5294], ["Ti", 0.3539, 0.3727, 0.5163], ["O", 0.229, 0.0472, 0.9612], ["O", 0.76, 0.5198, 0.7093], ["Ti", 0.0345, 0.6595, 0.6673], ["O", 0.771, 0.7846, 0.6283], ["Ti", 0.0888, 0.9295, 0.7084], ["N", 0.4185, 0.2513, 0.952], ["Ti", 0.1244, 0.7009, 0.7662], ["O", 0.0907, 0.2443, 0.639], ["Ti", 0.3209, 0.851, 0.8501], ["N", 0.4573, 0.492, 0.4885], ["Ti", 0.7136, 0.3526, 0.7178], ["O", 0.4071, 0.2356, 0.544], ["O", 0.7195, 0.5284, 0.9488], ["O", 0.2084, 0.8728, 0.8934], ["Ti", 0.3264, 0.1287, 0.9222], ["O", 0.0825, 0.5592, 0.723], ["O", 0.9381, 0.9022, 0.877], ["O", 0.451, 0.9347, 0.8167], ["O", 0.2576, 0.4509, 0.5564], ["O", 0.1964, 0.5592, 0.6474], ["O", 0.3493, 0.1351, 0.6288], ["In", 0.2637, 0.8457, 0.5999], ["O", 0.5512, 0.0334, 0.6642], ["Ti", 0.7824, 0.1933, 0.603], ["Ti", 0.7749, 0.8982, 0.8965], ["O", 0.3772, 0.8579, 0.6567], ["O", 0.5768, 0.0962, 0.7752], ["O", 0.9859, 0.9677, 0.4813], ["Ti", 0.7314, 0.0733, 0.755], ["O", 0.3701, 0.8737, 0.9893], ["O", 0.6212, 0.6322, 0.4469], ["Ti", 0.3127, 0.5302, 0.6037], ["O", 0.9735, 0.9412, 0.6717], ["N", 0.7454, 0.9469, 0.7159], ["Ti", 0.5774, 0.4061, 0.8352], ["N", 0.2342, 0.4979, 0.8546], ["Ti", 0.7412, 0.6553, 0.6699], ["O", 0.3932, 0.1963, 0.8116], ["Ti", 0.3888, 0.0092, 0.6792], ["O", 0.7353, 0.9997, 0.5266], ["Ti", 0.4618, 0.7546, 0.7137], ["O", 0.0319, 0.578, 0.7993], ["O", 0.6644, 0.5424, 0.8361], ["O", 0.5702, 0.3437, 0.683], ["Ti", 0.3663, 0.0395, 0.7795], ["O", 0.8931, 0.7194, 0.7006], ["O", 0.0494, 0.7664, 0.6235], ["In", 0.1746, 0.2195, 0.7053], ["O", 0.2718, 0.3068, 0.4723], ["In", 0.5542, 0.1095, 0.8445], ["O", 0.2946, 0.3776, 0.7077], ["O", 0.1212, 0.6312, 0.9881], ["O", 0.8715, 0.3744, 0.9856], ["In", 0.1567, 0.0798, 0.6122], ["N", 0.605, 0.7543, 0.5442], ["O", 0.7797, 0.0219, 0.6222], ["O", 0.8843, 0.3744, 0.7853], ["Ti", 0.0297, 0.4275, 0.7616], ["O", 0.4555, 0.4475, 0.6115], ["N", 0.6184, 0.1328, 0.4484], ["Ti", 0.3556, 0.3878, 0.9182], ["O", 0.9532, 0.527, 0.6435], ["N", 0.0217, 0.2179, 0.9434], ["O", 0.6894, 0.2651, 0.8457], ["In", 0.4463, 0.6692, 0.5187], ["Ti", 0.0662, 0.2436, 0.8908], ["O", 0.2891, 0.491, 0.9571], ["O", 0.2013, 0.0319, 0.6785], ["O", 0.7585, 0.9625, 0.9501], ["Ti", 0.8492, 0.8362, 0.7498], ["Ti", 0.2821, 0.3406, 0.8265], ["O", 0.2762, 0.6073, 0.7602], ["Ti", 0.2643, 0.5399, 0.7045], ["O", 0.7813, 0.5372, 0.5402], ["N", 0.4339, 0.7173, 0.8559], ["N", 0.8029, 0.3103, 0.6475], ["Ti", 0.7423, 0.6795, 0.5712], ["O", 0.6833, 0.9757, 0.8566], ["O", 0.395, 0.9194, 0.7334], ["N", 0.492, 0.4408, 0.8882], ["O", 0.8748, 0.2815, 0.5614], ["Ti", 0.054, 0.818, 0.9063], ["Ti", 0.9629, 0.36, 0.6529], ["O", 0.6871, 0.5589, 0.6218], ["O", 0.0369, 0.6611, 0.8899], ["N", 0.6211, 0.2488, 0.5954], ["Ti", 0.6807, 0.9253, 0.663], ["In", 0.671, 0.5835, 0.7679], ["O", 0.6154, 0.1255, 0.9838], ["Ti", 0.4719, 0.1548, 0.5887], ["N", 0.751, 0.7532, 0.7853]]}, "structure_after_r2scan": {"lattice_angstrom": [[10.88, 0.0, 0.0], [0.0, 10.88, 0.0], [0.0, 0.0, 31.28]], "sites_fractional": [["Si", 0.0304, 0.0225, 0.436], ["Si", 0.2285, 0.232, 0.4312], ["Si", 0.0262, 0.5146, 0.4382], ["Si", 0.2394, 0.7188, 0.4397], ["Si", 0.5311, 0.0134, 0.4371], ["Si", 0.7222, 0.2365, 0.4384], ["Si", 0.5205, 0.5213, 0.4394], ["Si", 0.7276, 0.7289, 0.4306], ["Si", 0.1223, 0.3756, 0.3898], ["Si", 0.3785, 0.1184, 0.3939], ["Si", 0.1326, 0.87, 0.3947], ["Si", 0.3767, 0.6199, 0.3918], ["Si", 0.6211, 0.3776, 0.3925], ["Si", 0.8751, 0.1274, 0.395], ["Si", 0.6248, 0.8741, 0.3885], ["Si", 0.8783, 0.6181, 0.3932], ["Si", 0.9958, 0.2491, 0.3484], ["Si", 0.2518, 0.9972, 0.3493], ["Si", 0.0007, 0.7504, 0.3502], ["Si", 0.2511, 0.4988, 0.348], ["Si", 0.4975, 0.2491, 0.3498], ["Si", 0.7536, 0.0025, 0.349], ["Si", 0.4967, 0.7486, 0.3477], ["Si", 0.7504, 0.4983, 0.3489], ["Si", 0.125, 0.125, 0.3043], ["Si", 0.375, 0.375, 0.3043], ["Si", 0.125, 0.625, 0.3043], ["Si", 0.375, 0.875, 0.3043], ["Si", 0.625, 0.125, 0.3043], ["Si", 0.875, 0.375, 0.3043], ["Si", 0.625, 0.625, 0.3043], ["Si", 0.875, 0.875, 0.3043], ["Si", 0.0, 0.0, 0.2609], ["Si", 0.25, 0.25, 0.2609], ["Si", 0.0, 0.5, 0.2609], ["Si", 0.25, 0.75, 0.2609], ["Si", 0.5, 0.0, 0.2609], ["Si", 0.75, 0.25, 0.2609], ["Si", 0.5, 0.5, 0.2609], ["Si", 0.75, 0.75, 0.2609], ["Si", 0.125, 0.375, 0.2174], ["Si", 0.375, 0.125, 0.2174], ["Si", 0.125, 0.875, 0.2174], ["Si", 0.375, 0.625, 0.2174], ["Si", 0.625, 0.375, 0.2174], ["Si", 0.875, 0.125, 0.2174], ["Si", 0.625, 0.875, 0.2174], ["Si", 0.875, 0.625, 0.2174], ["Si", 0.0, 0.25, 0.1739], ["Si", 0.25, 0.0, 0.1739], ["Si", 0.0, 0.75, 0.1739], ["Si", 0.25, 0.5, 0.1739], ["Si", 0.5, 0.25, 0.1739], ["Si", 0.75, 0.0, 0.1739], ["Si", 0.5, 0.75, 0.1739], ["Si", 0.75, 0.5, 0.1739], ["Si", 0.125, 0.125, 0.1304], ["Si", 0.375, 0.375, 0.1304], ["Si", 0.125, 0.625, 0.1304], ["Si", 0.375, 0.875, 0.1304], ["Si", 0.625, 0.125, 0.1304], ["Si", 0.875, 0.375, 0.1304], ["Si", 0.625, 0.625, 0.1304], ["Si", 0.875, 0.875, 0.1304], ["Si", 0.9949, 0.0049, 0.086], ["Si", 0.2478, 0.2525, 0.0864], ["Si", 0.9997, 0.5, 0.0859], ["Si", 0.2489, 0.7525, 0.0893], ["Si", 0.5035, 0.9974, 0.0883], ["Si", 0.7481, 0.251, 0.0846], ["Si", 0.5008, 0.4987, 0.0862], ["Si", 0.7497, 0.7509, 0.0855], ["Si", 0.1232, 0.3733, 0.0404], ["Si", 0.3785, 0.1246, 0.0472], ["Si", 0.1269, 0.8805, 0.0464], ["Si", 0.3732, 0.6286, 0.0467], ["Si", 0.6225, 0.3782, 0.0393], ["Si", 0.8729, 0.1259, 0.0386], ["Si", 0.6231, 0.8749, 0.0417], ["Si", 0.8726, 0.625, 0.0415], ["Si", 0.9797, 0.2703, 0.9946], ["Si", 0.2763, 0.9807, 0.0049], ["Si", 0.0246, 0.7376, 0.0046], ["Si", 0.228, 0.5317, 0.0037], ["Si", 0.5087, 0.2289, 0.9996], ["Si", 0.7184, 0.0239, 0.9973], ["Si", 0.474, 0.7667, 0.0015], ["Si", 0.7716, 0.4813, 0.9958], ["N", 0.8859, 0.795, 0.5581], ["Ti", 0.6195, 0.4042, 0.6264], ["O", 0.1615, 0.3437, 0.7853], ["O", 0.3102, 0.7531, 0.4831], ["O", 0.222, 0.7468, 0.8154], ["N", 0.6282, 0.3925, 0.7666], ["N", 0.259, 0.2666, 0.8877], ["In", 0.4563, 0.3154, 0.7488], ["O", 0.0073, 0.0206, 0.5843], ["Ti", 0.9319, 0.8958, 0.609], ["O", 0.7892, 0.2137, 0.7268], ["O", 0.2292, 0.999, 0.8063], ["O", 0.1631, 0.7697, 0.7057], ["O", 0.5026, 0.9317, 0.4805], ["N", 0.9795, 0.3885, 0.8703], ["Ti", 0.0422, 0.0211, 0.7932], ["O", 0.9931, 0.8136, 0.9606], ["O", 0.7644, 0.3184, 0.4797], ["N", 0.4189, 0.4411, 0.8056], ["O", 0.0846, 0.0934, 0.7443], ["Ti", 0.8566, 0.4001, 0.5187], ["N", 0.0392, 0.862, 0.7671], ["O", 0.4511, 0.0653, 0.8934], ["In", 0.6041, 0.8042, 0.8271], ["O", 0.129, 0.1304, 0.4474], ["O", 0.3491, 0.6832, 0.5774], ["Ti", 0.8771, 0.2931, 0.8359], ["O", 0.5139, 0.7062, 0.9579], ["O", 0.9879, 0.1622, 0.8425], ["O", 0.7899, 0.797, 0.4712], ["O", 0.3623, 0.1534, 0.7275], ["O", 0.4134, 0.6194, 0.688], ["O", 0.0248, 0.3416, 0.7084], ["O", 0.6996, 0.7589, 0.8884], ["O", 0.5102, 0.7011, 0.7664], ["Ti", 0.3498, 0.6055, 0.8195], ["O", 0.8666, 0.0114, 0.7846], ["Ti", 0.865, 0.8938, 0.5104], ["In", 0.5985, 0.6073, 0.9123], ["N", 0.6263, 0.759, 0.6876], ["Ti", 0.069, 0.5353, 0.8555], ["O", 0.1284, 0.6199, 0.4495], ["O", 0.9817, 0.4528, 0.483], ["O", 0.5076, 0.0026, 0.5713], ["Ti", 0.5948, 0.9258, 0.5298], ["Ti", 0.3571, 0.3749, 0.5162], ["O", 0.2394, 0.0482, 0.9602], ["O", 0.7713, 0.5267, 0.7102], ["Ti", 0.0444, 0.6658, 0.6669], ["O", 0.7832, 0.7884, 0.6285], ["Ti", 0.0998, 0.9352, 0.7073], ["N", 0.4204, 0.265, 0.9551], ["Ti", 0.1289, 0.7023, 0.7645], ["O", 0.1078, 0.2547, 0.636], ["Ti", 0.3157, 0.8555, 0.8477], ["N", 0.4616, 0.4928, 0.4896], ["Ti", 0.7173, 0.3619, 0.7175], ["O", 0.4169, 0.2396, 0.5438], ["O", 0.7298, 0.535, 0.9511], ["O", 0.2104, 0.8769, 0.8924], ["Ti", 0.3371, 0.1398, 0.924], ["O", 0.0917, 0.5637, 0.7213], ["O", 0.9394, 0.9038, 0.8786], ["O", 0.4555, 0.9434, 0.8189], ["O", 0.2605, 0.4521, 0.5565], ["O", 0.206, 0.5628, 0.6467], ["O", 0.3649, 0.1451, 0.6298], ["In", 0.267, 0.849, 0.5984], ["O", 0.5612, 0.0364, 0.664], ["Ti", 0.7955, 0.1971, 0.6021], ["Ti", 0.7756, 0.9035, 0.8973], ["O", 0.3816, 0.8648, 0.6557], ["O", 0.584, 0.1006, 0.7753], ["O", 0.9927, 0.9655, 0.4819], ["Ti", 0.7378, 0.0791, 0.7533], ["O", 0.3719, 0.873, 0.9909], ["O", 0.6211, 0.6337, 0.4485], ["Ti", 0.319, 0.535, 0.6021], ["O", 0.9792, 0.9454, 0.6731], ["N", 0.7528, 0.9524, 0.7145], ["Ti", 0.5858, 0.4163, 0.8371], ["N", 0.2386, 0.5022, 0.8552], ["Ti", 0.7535, 0.6595, 0.6693], ["O", 0.3955, 0.1996, 0.8111], ["Ti", 0.3986, 0.0156, 0.678], ["O", 0.7426, 0.0005, 0.5258], ["Ti", 0.4715, 0.762, 0.7128], ["O", 0.0365, 0.5789, 0.7972], ["O", 0.671, 0.5525, 0.8357], ["O", 0.5824, 0.3547, 0.6802], ["Ti", 0.3757, 0.043, 0.7796], ["O", 0.9046, 0.7246, 0.7005], ["O", 0.0674, 0.7771, 0.6232], ["In", 0.1877, 0.2241, 0.7017], ["O", 0.2729, 0.3078, 0.473], ["In", 0.5661, 0.1201, 0.8445], ["O", 0.3059, 0.3829, 0.7082], ["O", 0.1234, 0.6323, 0.9898], ["O", 0.874, 0.3746, 0.9867], ["In", 0.1748, 0.0911, 0.6079], ["N", 0.6116, 0.757, 0.5458], ["O", 0.7895, 0.0249, 0.6212], ["O", 0.895, 0.3706, 0.7845], ["Ti", 0.0375, 0.4279, 0.7602], ["O", 0.4647, 0.4554, 0.6092], ["N", 0.6231, 0.128, 0.4481], ["Ti", 0.3608, 0.3969, 0.9195], ["O", 0.9604, 0.5367, 0.6436], ["N", 0.0332, 0.2253, 0.9457], ["O", 0.6997, 0.2739, 0.8462], ["In", 0.4534, 0.6741, 0.5173], ["Ti", 0.0744, 0.2476, 0.8927], ["O", 0.292, 0.4984, 0.958], ["O", 0.209, 0.0382, 0.676], ["O", 0.7602, 0.9674, 0.9509], ["Ti", 0.8559, 0.8416, 0.7484], ["Ti", 0.2874, 0.3461, 0.8277], ["O", 0.2825, 0.611, 0.7599], ["Ti", 0.2743, 0.5447, 0.7038], ["O", 0.7867, 0.5388, 0.5404], ["N", 0.432, 0.7241, 0.8541], ["N", 0.8216, 0.312, 0.6457], ["Ti", 0.7519, 0.6827, 0.5708], ["O", 0.692, 0.9817, 0.8558], ["O", 0.4061, 0.9253, 0.7329], ["N", 0.5024, 0.4451, 0.8898], ["O", 0.8875, 0.2867, 0.5607], ["Ti", 0.0561, 0.8197, 0.9067], ["Ti", 0.9784, 0.3665, 0.6503], ["O", 0.7, 0.5637, 0.6214], ["O", 0.0392, 0.6628, 0.8892], ["N", 0.6338, 0.2532, 0.595], ["Ti", 0.6898, 0.9285, 0.6616], ["In", 0.6759, 0.5919, 0.7675], ["O", 0.6157, 0.1294, 0.9853], ["Ti", 0.4846, 0.1603, 0.5882], ["N", 0.7566, 0.7632, 0.7849]]}, "definitions": "The barrier for holes is the channel's valence edge less the insulator's, and that for electrons is the insulator's conduction edge less the channel's. By our own rule, the glass's valence edge passes over one filled level for every 20 anions, which in oxides usually puts it 0.2 to 0.7 eV under the highest, and with nitrogen can put it further. Its conduction edge passes over up to as many empty levels that are spread over fewer than ten atoms.", "notes_on_the_results": {"why_null": "Most of this design's stacks have no gap, so charge can cross their interfaces and pin the line-up. The mean barriers are left null, as are those of each stack with no gap."}, "run_times": ["r²SCAN and HSE06 on the channel's crystal in our DFT code (8 atoms): 26 s on 16 vCPUs (Intel Xeon).", "melt, quench and vibrations of the glass with PET-MAD, 6 runs (109 atoms): 823 to 2,716 s each on 4 vCPUs (AMD EPYC, Intel Xeon).", "r²SCAN relaxation of the glass in our DFT code, 6 runs (109 atoms): 201 to 490 s each on 16 vCPUs (AMD EPYC, Intel Xeon).", "levels of the glass in our DFT code, once with HSE06 and twice with dielectric-dependent PBE0, 6 runs (109 atoms): 264 to 1,374 s each on 16 vCPUs (AMD EPYC, Intel Xeon).", "melt and quench of the insulator on the channel with PET-MAD, 10 runs (225 atoms): 664 to 1,146 s each on 16 vCPUs (AMD EPYC, Intel Xeon).", "r²SCAN relaxation of the stack in our DFT code, 10 runs (225 atoms): 151 to 604 s each on 16 vCPUs (AMD EPYC, Intel Xeon)."]}